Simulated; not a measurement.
{"formula": "V2IrGe", "space_group": "P2_1/m", "property": "relaxed structure and formation energy", "method": {"name": "r²SCAN", "program": "dft", "known_error": "On magnetic metals in our tests, it missed measured formation enthalpies by 0.08 eV per atom and volumes by 2% on average. Its competing phases and elements may have used any of our builds. Put on one zero, their energies agreed within 0.13 meV per atom in nine of ten, but about one magnetic run in fifty ended in another state."}, "notes": ["A learned potential took the relaxation's first steps, and DFT finished it. No distortion of lower symmetry was looked for, except any that an order of spins or orbitals brings, so the crystal may be unstable against one.", "The values with spin–orbit coupling rest on a further run, with no atom moved and the spins started along c. All the others leave it out.", "The hull is built from a list of measured and predicted phases of these elements, in the same method. Most of those were relaxed by a learned potential and then loosely by DFT, which in a few left the potential's cell as it was.", "In our tests the cohesive energies of 22 transition metals missed by 0.4 eV per atom on average, and a compound carries its elements' errors in proportion.", "The states at the Fermi level are averaged over about 0.1 eV.", "A label such as V1 counts that element's sites, in the structure's order.", "The formation energy is relative to bcc V, fcc Ir and diamond Ge.", "Our list of phases has no other structure of this formula, so none was compared.", "r²SCAN can give a metal moments that are too large, or that the real one lacks, and can choose the wrong order."], "caution": "Some of these results are doubtful; see the notes after them.", "structure": {"cell": {"a": 5.249, "b": 4.325, "c": 5.33, "beta": 114.23}, "sites": [["V", "2e", 0.1265, 0.25, 0.3417], ["V", "2e", 0.6274, 0.25, 0.3566], ["Ir", "2e", 0.1724, 0.25, 0.8403], ["Ge", "2e", 0.6708, 0.25, 0.8528]], "relaxed_in": "r²SCAN", "before_relaxation": {"source": "a calculated one from the Alexandria database", "space_group": "P2_1/m", "cell": {"a": 5.25, "b": 4.334, "c": 5.351, "beta": 113.89}, "sites": [["V", "2e", 0.1233, 0.25, 0.3427], ["V", "2e", 0.6282, 0.25, 0.355], ["Ir", "2e", 0.1771, 0.25, 0.8447], ["Ge", "2e", 0.6702, 0.25, 0.8468]]}}, "values": {"formation_energy_eV_per_atom": -0.42, "energy_above_hull_meV_per_atom": 117, "cohesive_energy_eV_per_atom": 5.51, "band_gap_eV": 0.0, "states_at_fermi_level_per_eV_per_atom": 0.58, "unenhanced_sommerfeld_coefficient_mJ_per_K2_per_mol_of_atoms": 1.37, "density_g_per_cm3": 11.04, "volume_Å3_per_atom": 13.79, "magnetic_order": "antiferromagnetic", "kind_of_order_is_decided_in_this_method": false, "net_moment_μB_per_formula_unit": 0.0, "formation_energy_with_spin_orbit_eV_per_atom": -0.416, "band_gap_with_spin_orbit_eV": 0.0, "states_at_fermi_level_with_spin_orbit_per_eV_per_atom": 0.59, "dimensions_of_bonding": 3, "is_polar": false, "nearest_neighbours_Å": {"V–Ge": 2.56, "V–Ir": 2.57}, "neighbours": {"V1": "4 Ir (1 at 2.57, 2 at 2.61 and 1 at 2.78 Å), 6 V (4 at 2.60 to 2.69 and 2 at 3.34 Å) and 4 Ge (1 at 2.72, 2 at 2.79 and 1 at 3.03 Å)", "V2": "4 Ge (1 at 2.56, 2 at 2.63 and 1 at 2.79 Å), 6 V (4 at 2.60 to 2.69 and 2 at 3.24 Å) and 4 Ir (2 at 2.79, 1 at 2.81 and 1 at 2.96 Å)", "Ir": "8 V at 2.57 to 2.96 Å and 4 Ge (1 at 2.59, 2 at 2.63 and 1 at 2.66 Å) [anticuboctahedron]", "Ge": "8 V at 2.56 to 3.03 Å and 4 Ir (1 at 2.59, 2 at 2.63 and 1 at 2.66 Å) [anticuboctahedron]"}, "shortest_distances_of_other_pairs_Å": {"Ge–Ge": 3.56, "Ir–Ir": 3.66}, "lowest_mixture_of_other_formulas": [{"formula": "VIrGe", "space_group": "F-43m", "share_of_atoms": 0.545, "formation_energy_eV_per_atom": -0.561, "structure_is_from": "Alexandria"}, {"formula": "V3Ir", "space_group": "Pm-3n", "share_of_atoms": 0.273, "formation_energy_eV_per_atom": -0.563, "structure_is_from": "the Materials Project"}, {"formula": "V5Ge3", "space_group": "I4/mcm", "share_of_atoms": 0.182, "formation_energy_eV_per_atom": -0.422, "structure_is_from": "the Materials Project"}], "energy_above_that_mixture_meV_per_atom": 117}, "notes_on_the_results": {"notes": ["The magnetic order is undecided, since the lowest states are too close to rank with confidence."]}, "run_times": {"relaxation_and_ground_state": ["The learned potential PET-OMat, first guess at the structure, which DFT may not use (8 atoms): 9 s on 4 vCPUs (Intel Xeon).", "r²SCAN single point, 3 runs (8 atoms, spin-polarised): from 68 s (96 k-points) to 4.2 min (294 k-points, light settings) on 4 vCPUs (Intel Xeon), summing to 6.7 min.", "r²SCAN single point, 10 runs (16 atoms, 144 k-points, spin-polarised, light settings): 29 s to 1.9 min each on 16 vCPUs, summing to 9.3 min.", "r²SCAN relaxation, 5 runs: from 10 s (8 atoms, 392 k-points, 7 steps) to 91 s (16 atoms, 180 k-points, spin-polarised, 6 steps) on 16 vCPUs, summing to 3.0 min.", "r²SCAN single point, 9 runs (8 atoms, light settings): from 10 s (294 k-points) to 67 s (294 k-points, spin-polarised) on 4 vCPUs (Intel Xeon), summing to 5.3 min.", "r²SCAN single point, 14 runs: from 6 s (8 atoms, 768 k-points) to 77 s (16 atoms, 384 k-points, spin-polarised) on 16 vCPUs, summing to 6.8 min.", "r²SCAN single point with band energies (16 atoms, 384 k-points, bands at 289 k-points, spin-polarised): 94 s on 16 vCPUs (Intel Xeon).", "r²SCAN single point with density of states (16 atoms, 105 k-points, 840-point k-mesh for the density of states, spin-polarised): 33 s on 16 vCPUs (Intel Xeon).", "r²SCAN+SOC single point with density of states (16 atoms, 105 k-points, 840-point k-mesh for the density of states): 2.6 min on 16 vCPUs (Intel Xeon).", "Together these used 7.2 vCPU-hours."]}}